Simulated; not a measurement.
{"series": "The 1/2⟨111⟩ edge dislocation, in its lowest form found, in bcc crystals", "what_changes": "the host", "about": "These values are gathered from the members' own records, and the series may have further members that aren't given here. A pair of members is compared in the methods that have both. The methods disagree on it if two put it in opposite orders, each by more than any stated margin, and it's otherwise too close to tell if one is within that margin. Signs are counted likewise. A percentage is null where the mean size is within the margin. Agreement between methods doesn't show that they're right.", "quantities": [{"quantity": "the excess energy in that array, in eV for each Å of line", "methods_and_checks": ["Plane-wave PAW DFT, on periodic arrays of dislocations 1 to 4 nm apart. PBEsol relaxed the structures, or RPBE those of Fe, Co and Ni, and the other methods are single points. Three cores were compared with electron micrographs, within a check that failed on semiconductors. r²SCAN makes Al's Lomer core compact, as seen. In PBEsol, Ti's prismatic edge is 7% too narrow, and the partials of Al's 60° dislocation are 24% too far apart (18–36% by other fits, with 30% allowed). Energies, bond lengths and all other cores, including every bcc one, are unchecked."], "members": [{"member": "Fe", "RPBE": 0.973, "r²SCAN": 1.002}, {"member": "V", "PBEsol": 0.545, "RPBE": 0.556}, {"member": "Mo", "PBEsol": 1.653, "r²SCAN": 1.685, "RPBE": 1.541}, {"member": "W", "PBEsol": 2.161, "r²SCAN": 2.235, "RPBE": 2.045}, {"member": "Nb", "PBEsol": 0.647, "r²SCAN": 0.584, "RPBE": 0.61}, {"member": "Ta", "PBEsol": 1.124, "r²SCAN": 1.117, "RPBE": 1.079}], "agreement": {"margin": 0.005, "r²SCAN against RPBE": {"on_each_member's_sign": {"agree": 5, "disagree": 0}, "on_each_pair's_order": {"agree": 10, "disagree": 0}, "mean_difference": 0.075, "mean_absolute_difference_as_percent_of_the_mean_size": 6.8, "mean_absolute_difference_in_changes_between_members_as_percent_of_their_mean_size": 15.9}, "PBEsol against RPBE": {"on_each_member's_sign": {"agree": 5, "disagree": 0}, "on_each_pair's_order": {"agree": 10, "disagree": 0}, "mean_difference": 0.0598, "mean_absolute_difference_as_percent_of_the_mean_size": 5.5, "mean_absolute_difference_in_changes_between_members_as_percent_of_their_mean_size": 8.4}}}]}